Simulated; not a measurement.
{"formula": "TiMo7", "space_group": "R-3m", "property": "orbital make-up of the electronic states", "method": {"name": "r²SCAN, with Löwdin's projections of the states", "program": "our DFT code", "known_error": "In our tests on 61 crystals, our DFT code and VASP agreed within 0.05 eV on a centre and 1 point on a share nine times in ten, but another choice of orbitals often changes a share by 10 to 60% of itself, and typically moves a centre by 0.1 eV, or by 0.3 for an early metal's d and 0.7 for a metal's p."}, "notes": ["Our DFT code projects the states on free atoms' orbitals, made orthogonal by Löwdin's method, and our own script averages over energy, so counts and shares are approximate.", "A shell's centre is the mean energy of the middle 80% of its filled states, over all its element's atoms, and its marks are the means around their 10% and 90% points. Its count includes its share of the bonds, so a formally empty shell has one too.", "Energies are from the Fermi level, and states are counted down to −17 eV. A shell may have gaps between its marks, so its centre is a mean and needn't be a level. Weight in a distant band can pull a mark far out, and the centre too.", "Densities of states are of both spins, and are converged to about 5%, except beside narrow peaks and in dips. Those at the Fermi level are averaged over about 0.1 eV, so beside a steep edge they take in its tail.", "The rest of the states lies in shells that aren't named, such as most elements' outer s, or in no orbital, as between the atoms. Most metals' empty p shells aren't projected on, so their neighbours' counts and shares take in part of that weight."], "values": {"filled_shells": {"Ti 3d": {"electrons_per_atom": 2.8, "centre_eV": -1.74, "lower_mark_eV": -3.8, "upper_mark_eV": -0.5}, "Mo 4d": {"electrons_per_atom": 5.2, "centre_eV": -2.65, "lower_mark_eV": -4.4, "upper_mark_eV": -0.9}}, "states_at_the_fermi_level_per_eV_per_atom": 0.48, "mean_states_per_eV_per_atom_in_ranges_from_the_fermi_level": {"−1.5 to 0 eV": 0.94, "−0.3 to 0 eV": 0.49, "0 to 0.3 eV": 0.47, "0 to 1.5 eV": 0.74}, "shares_at_the_fermi_level_percent": {"Mo 4d": 71, "Ti 3d": 12, "the rest": 17}, "states_at_the_fermi_level_per_eV_per_atom_of_its_element": {"Ti 3d": 0.46, "Mo 4d": 0.39}}, "structure": {"cell": {"a": 8.897, "c": 10.933}, "sites": [["Ti", "6c", 0, 0, 0.127], ["Mo", "6c", 0, 0, 0.377], ["Mo", "18h", 0.1663, 0.8337, 0.4576], ["Mo", "18h", 0.1663, 0.8337, 0.7083]], "relaxed_in": "r²SCAN", "starting_structure": "a calculated one from the Alexandria database"}, "ground_state": {"method": "r²SCAN", "program": "our DFT code", "energy_above_hull_meV_per_atom": 10, "magnetic_order": "none"}, "notes_on_the_results": {"notes": ["Within 1.5 eV of the Fermi level the density of states, per eV and atom and averaged over about 0.1 eV, is highest (1.60) at the lower end of that range. Within 1.5 eV of the Fermi level it is lowest (0.46) at +0.10 eV."]}, "run_times": {"this_property": ["Our DFT code, r²SCAN single point with density of states (16 atoms, 6×6×6 k-mesh, 11×11×11 k-mesh for the density of states): 65 s on 16 vCPUs (Intel Xeon)."]}}